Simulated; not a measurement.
{"formula": "NaYTe4O10", "space_group": "P4_2/nbc", "property": "relaxed structure and ground state", "method": {"name": "r²SCANh", "program": "dft", "in_general": "The crystal is relaxed with density functional theory in a plane-wave PAW code, using r²SCANh, a hybrid of r²SCAN with a tenth of exact exchange, with spin. DFT starts from a learned potential's guess (PET-MAD or PET-OMat) where that lies near the starting structure, and from the starting structure too where the guess goes far. A few collinear magnetic orders are tried wherever a moment survives, and the relaxation keeps the starting symmetry unless such an order lowers it. All this is at 0 K, for perfectly ordered crystals, without zero-point energy, spin–orbit coupling, a Hubbard U or long-range dispersion forces. Here r²SCAN relaxes each crystal first and searches its magnetic orders. r²SCANh then relaxes it again on a coarser k-mesh, and its energy is corrected to the usual mesh by the change that r²SCAN shows between the two. That leaves an error of about 2 meV per atom in an insulator, and up to 20 in a metal. Where both functionals give a crystal no moments and a gap of over 0.15 eV, and r²SCAN shows that the coarser mesh displaces its structure, that is corrected in the same way."}, "structure": {"origin_choice": 2, "cell": {"a": 8.969, "c": 13.379}, "sites": [["Na", "4c", 0.25, 0.25, 0.25], ["Y", "4a", 0.25, 0.25, 0], ["Te", "16k", 0.0345, 0.5573, 0.1209], ["O", "8j", 0.5466, 0.5466, 0.25], ["O", "16k", 0.0301, 0.1239, 0.9477], ["O", "16k", 0.0934, 0.1688, 0.3715]], "relaxed_in": "r²SCANh", "starting_structure": "a measured one from the Crystallography Open Database", "before_relaxation": {"space_group": "P4_2/nbc", "origin_choice": 2, "cell": {"a": 8.934, "c": 13.485}, "sites": [["Na", "4c", 0.25, 0.25, 0.25], ["Y", "4a", 0.25, 0.25, 0], ["Te", "16k", 0.0348, 0.5557, 0.1218], ["O", "8j", 0.5466, 0.5466, 0.25], ["O", "16k", 0.03, 0.1254, 0.9464], ["O", "16k", 0.0924, 0.1694, 0.3716]]}}, "values": {"volume_Å3_per_atom": 16.81, "density_g_per_cm3": 4.83, "formation_energy_eV_per_atom": -1.677, "band_gap_eV": 4.51, "least_direct_gap_eV": 4.52, "magnetic_order": "none"}, "measured": ["Measured at 298 K: a = 8.934 Å and c = 13.485 Å (Kim et al., Inorganic Chemistry, 2014; COD 4341953). The relaxed volume is the same. In the measured cell, the relaxed fractional coordinates put every atom within 0.03 Å of its measured place."], "notes_on_the_results": {"notes": ["Relaxed NaYTe₄O₁₀: space group P4_2/nbc, 64 atoms in the primitive cell, 16.81 Å³ per atom, 4.83 g/cm³", "Neighbours: Na has 6 O (4 at 2.27 and 2 at 2.58 Å). Y has 8 O (4 at 2.34 and 4 at 2.38 Å). Te has 4 O (3 at 1.85 to 1.97 and 1 at 2.46 Å) [TeO₃ trigonal pyramid]. O1 has 2 Te at 1.97 Å (136° apart) and 1 Na at 2.58 Å. O2 has 2 Te at 1.87 and 2.46 Å and 1 Y at 2.38 Å. O3 has 1 Te at 1.85 Å, 1 Na at 2.27 Å and 1 Y at 2.34 Å. The shortest Na–Y distance is 3.34 Å.", "Formation energy: −1.677 eV per atom, from bcc Na (space group Im-3m), hcp Y (space group P6_3/mmc, ferromagnetic in the lowest state that our search found in r²SCANh, unlike the real metal; the moments lower it by about 75 meV per atom), trigonal Te (space group P3_121) and O₂ molecules.", "Magnetism: no moments.", "r²SCAN had relaxed the crystal to 16.95 Å³ per atom.", "Band gap (r²SCANh): 4.51 eV, indirect, from a point near k = (0, 0, 0.33) to Γ. At their nearest, the two edges' k-points lie 0.16 Å⁻¹ apart. The least direct gap is 4.52 eV, at Γ. On this structure r²SCAN's gap is 3.79 eV, and its least direct gap is 3.81 eV. Here k is in the reciprocal axes of the conventional cell."]}, "run_times": {"this_calculation": ["The learned potential PET-MAD, first guess at the structure, which DFT may not use (64 atoms): 19 s on 4 vCPUs (AMD EPYC).", "r²SCAN single point, 3 runs (64 atoms): from 17 s to 24 s (both of those: 36 k-points) on 16 vCPUs (AMD EPYC), summing to 65 s.", "r²SCAN single point (64 atoms, 4 k-points): 17 s on 4 vCPUs (AMD EPYC).", "r²SCAN relaxation (64 atoms, 8 k-points, 6 steps): 27 s on 16 vCPUs (AMD EPYC).", "r²SCANh relaxation (64 atoms, 4 k-points, 5 steps): 43 s on 32 vCPUs (AMD EPYC).", "r²SCAN single point with band energies, 2 runs (64 atoms, 8 k-points): 20 s (bands at 14 k-points) and 41 s (bands at 46 k-points) on 16 vCPUs (AMD EPYC).", "r²SCANh single point with band energies (64 atoms, 8 k-points, bands at 1 k-point): 46 s on 32 vCPUs (AMD EPYC).", "Together these used 91 vCPU-minutes."]}}